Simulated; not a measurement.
{"formula": "K3YTe2O9", "space_group": "P6_3/mmc", "property": "relaxed structure and formation energy", "method": {"name": "r²SCAN", "program": "dft", "known_error": "On oxides and halides in our tests, it missed measured formation enthalpies by 0.07 eV per atom and volumes by 1% on average. Its competing phases and elements may have used any of our builds. Put on one zero, their energies agreed within 0.13 meV per atom in nine of ten, but about one magnetic run in fifty ended in another state."}, "notes": ["A learned potential took the relaxation's first steps, and DFT finished it. No distortion of lower symmetry was looked for, except any that an order of spins or orbitals brings, so the crystal may be unstable against one.", "The values with spin–orbit coupling rest on a further run, with no atom moved. All the others leave it out.", "The hull is built from a list of measured and predicted phases of these elements, in the same method. Most of those were relaxed by a learned potential and then loosely by DFT, which in a few left the potential's cell as it was.", "In our tests the cohesive energies of 22 transition metals missed by 0.4 eV per atom on average, and a compound carries its elements' errors in proportion.", "A label such as K1 counts that element's sites, in the structure's order.", "The formation energy is relative to bcc K, hcp Y (ferromagnetic in r²SCAN, unlike the real metal; the moments lower that metal by about 40 meV per Y atom), trigonal Te and O₂ molecules.", "Our list of phases has no other structure of this formula, so none was compared.", "The gap in r²SCAN is typically 20 to 30% too narrow, by our tests."], "values": {"formation_energy_eV_per_atom": -1.969, "energy_above_hull_meV_per_atom": 0, "cohesive_energy_eV_per_atom": 4.42, "band_gap_eV": 3.47, "gap_is_direct": true, "least_direct_gap_eV": 3.47, "density_g_per_cm3": 4.51, "volume_Å3_per_atom": 14.87, "magnetic_order": "none", "formation_energy_with_spin_orbit_eV_per_atom": -1.96, "band_gap_with_spin_orbit_eV": 3.47, "least_direct_gap_with_spin_orbit_eV": 3.47, "dimensions_of_bonding": 3, "is_polar": false, "nearest_neighbours_Å": {"Te–O": 1.87, "Y–O": 2.23, "K–O": 2.89}, "neighbours": {"K1": "12 O (6 at 2.97 and 6 at 2.99 Å) [KO₁₂ anticuboctahedron]", "K2": "12 O (3 at 2.89, 6 at 2.99 and 3 at 3.26 Å) [KO₁₂ cuboctahedron]", "Y": "6 O at 2.23 Å [YO₆ octahedron]", "Te": "6 O (3 at 1.87 and 3 at 2.02 Å) [TeO₆ octahedron, angles 77 to 97°]", "O1": "2 Te at 2.02 Å (89° apart) and 4 K (2 at 2.89 and 2 at 2.99 Å)", "O2": "1 Te at 1.87 Å, 1 Y at 2.23 Å and 4 K (1 at 2.97, 2 at 2.99 and 1 at 3.26 Å)"}, "shortest_distances_of_other_pairs_Å": {"K–Te": 3.5, "K–Y": 3.63}, "lowest_mixture_of_other_formulas": [{"formula": "K2TeO4", "space_group": "C2/c", "share_of_atoms": 0.7, "formation_energy_eV_per_atom": -1.558, "structure_is_from": "our own calculations"}, {"formula": "Y2TeO6", "space_group": "P2_12_12_1", "share_of_atoms": 0.3, "formation_energy_eV_per_atom": -2.789, "structure_is_from": "the Materials Project"}], "energy_above_that_mixture_meV_per_atom": -41}, "structure": {"cell": {"a": 5.953, "c": 14.536}, "sites": [["K", "2b", 0, 0, 0.25], ["K", "4f", "1/3", "2/3", 0.1058], ["Y", "2a", 0, 0, 0], ["Te", "4f", "1/3", "2/3", 0.6527], ["O", "6h", 0.5263, 0.0526, 0.25], ["O", "12k", 0.1766, 0.3532, 0.5886]], "relaxed_in": "r²SCAN", "before_relaxation": {"source": "a guess, made by putting other elements into another crystal's structure, and relaxing or resizing it with learned potentials", "space_group": "P6_3/mmc", "cell": {"a": 5.961, "c": 14.579}, "sites": [["K", "2b", 0, 0, 0.25], ["K", "4f", "1/3", "2/3", 0.1056], ["Y", "2a", 0, 0, 0], ["Te", "4f", "1/3", "2/3", 0.6526], ["O", "6h", 0.5258, 0.0516, 0.25], ["O", "12k", 0.1764, 0.3528, 0.5882]]}}, "notes_on_the_results": {"notes": ["Through its 6 O, Y shares corners with 6 Te. Through its 6 O, Te shares a face with 1 Te, and corners with 3 Y. That count leaves out K.", "The relaxed crystal is itself among the listed phases, one built by analogy with a form of K₃LaTe₂O₉.", "No moments survive from a start with parallel spins.", "The band gap is direct, at Γ."]}, "run_times": {"relaxation_and_ground_state": ["The learned potential PET-MAD, first guess at the structure, which DFT may not use (30 atoms): 17 s on 4 vCPUs (AMD EPYC).", "r²SCAN single point, 2 runs (30 atoms, 32 k-points): 28 s and 59 s (spin-polarised) on 4 vCPUs (Intel Xeon).", "r²SCAN single point (30 atoms, 147 k-points): 21 s on 16 vCPUs (Intel Xeon).", "r²SCAN relaxation (30 atoms, 32 k-points, 6 steps): 19 s on 16 vCPUs (Intel Xeon).", "r²SCAN single point with band energies (30 atoms, 32 k-points, bands at 40 k-points): 26 s on 16 vCPUs (Intel Xeon).", "r²SCAN single point with band energies (30 atoms, 32 k-points, bands at 3 k-points): 28 s on 4 vCPUs (Intel Xeon).", "r²SCAN+SOC single point with band energies (30 atoms, 32 k-points, bands at 8 k-points): 28 s on 16 vCPUs (Intel Xeon).", "Together these used 34 vCPU-minutes."]}}